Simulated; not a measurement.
{"formula": "CaCrSi2O6", "space_group": "C2/c", "property": "orbital make-up of the electronic states", "method": {"name": "r²SCAN+U (U = 1 eV on Cr), with Löwdin's projections of the states", "program": "our DFT code", "known_error": "In our tests on eleven compounds of Cr to Ni, VASP's U, which acts on other orbitals than our DFT code's, gave the d states 1 to 9 points more of the valence edge, in one made the lowest empty state another band's, and moved the d states' centre up by up to 0.4 eV and the anion's p down by up to 0.6 in the five where those were compared, while another choice of orbitals often changes a share by 10 to 60% of itself."}, "notes": ["Our DFT code projects the states on free atoms' orbitals, made orthogonal by Löwdin's method, and our own script averages over energy, so counts and shares are approximate.", "A shell's centre is the mean energy of the middle 80% of its filled states, over all its element's atoms, and its marks are the means around their 10% and 90% points. Its count includes its share of the bonds, so a formally empty shell has one too.", "Energies are from the valence-band top, and states are counted down to −12 eV. A shell may have gaps between its marks, so its centre is a mean and needn't be a level. Weight in a distant band can pull a mark far out, and the centre too.", "The U lowers the filled states of the shell that it acts on and raises the empty ones, so these figures depend on its size.", "The shares of the highest filled and the lowest empty state are means over any states that are degenerate with them. Those within 0.3 eV can differ, since a flatter band nearby can outweigh that state.", "The rest of the states lies in shells that aren't named, such as most elements' outer s, or in no orbital, as between the atoms. Most metals' empty p shells aren't projected on, so their neighbours' counts and shares take in part of that weight.", "The empty d shell of Ca is projected on for the shares, and not for the counts.", "The d shell of Ca is wide enough to take in part of the neighbours' states, so its weight in the filled states can be too high.", "The remaining notes are on the crystal's structure and ground state.", "In our tests on oxides, the gap in r²SCAN with a U missed measured ones by 0.5 eV on average, and was about as often too wide as too narrow.", "r²SCAN+U can choose the wrong magnetic order, or give one to a crystal that really has none."], "caution": "Some of these results are doubtful; see the notes after them.", "structure": {"cell": {"a": 9.955, "b": 9.253, "c": 5.216, "beta": 106.08}, "sites": [["Ca", "4e", 0, 0.1978, 0.25], ["Cr", "4e", 0, 0.5946, 0.25], ["Si", "8f", 0.2145, 0.0925, 0.7749], ["O", "8f", 0.1171, 0.4044, 0.137], ["O", "8f", 0.1386, 0.2408, 0.6736], ["O", "8f", 0.1548, 0.0217, 0.0164]], "relaxed_in": "r²SCAN+U (U = 1 eV on Cr)", "starting_structure": "a calculated one from the Materials Project"}, "values": {"filled_shells": {"Cr 3d": {"electrons_per_atom": 4.4, "centre_eV": -2.19, "lower_mark_eV": -6.6, "upper_mark_eV": 0.0}, "Si 3p": {"electrons_per_atom": 0.9, "centre_eV": -8.01, "lower_mark_eV": -10.2, "upper_mark_eV": -5.3}, "O 2p": {"electrons_per_atom": 5.1, "centre_eV": -6.29, "lower_mark_eV": -9.2, "upper_mark_eV": -4.3}}, "shares_within_0.3_eV_of_the_valence_band_top_percent": {"Cr 3d": 77, "O 2p": 15, "Si 3p": 1, "the rest": 7}, "shares_within_0.3_eV_of_the_conduction_band_bottom_percent": {"Cr 3d": 73, "O 2p": 11, "Si 3p": 3, "Ca 3d": 1, "the rest": 13}, "shares_of_the_highest_filled_state_percent": {"Cr 3d": 76, "O 2p": 16, "Si 3p": 1, "the rest": 6}, "shares_of_the_lowest_empty_state_percent": {"Cr 3d": 74, "O 2p": 8, "Si 3p": 4, "Ca 3d": 2, "the rest": 12}}, "ground_state": {"method": "r²SCAN+U", "program": "our DFT code", "energy_above_hull_meV_per_atom": 77, "magnetic_order": "antiferromagnetic"}, "notes_on_the_results": {"notes": ["What a shell has below the lowest energy that is counted, as in the 2s bands of N, O and F, is left out, so its count can be short. That limit may run through a band here, so the marks and centres of Si 3p may depend on it.", "The remaining notes are on the crystal's structure and ground state.", "The lowest calculated mixture of competing phases rests on the fitted energy of Cr, with which that metal's compounds are usually off by 0.1 eV for each of its atoms, and seldom by over 0.3. Alloys and other metal-rich compounds of Cr are left out in r²SCAN+U, and one of them might lower the mixture.", "The electrons with a U may settle in several states, and this is the lowest that a search found in this cell."]}, "run_times": {"this_property": ["Our DFT code, r²SCAN+U single point with density of states, 2 runs (40 atoms, 45 k-points, 396-point k-mesh for the density of states, spin-polarised): 5.8 to 6.3 min each on 16 vCPUs.", "Of these, the runs added for the analysis of the shells (methods run: r²SCAN+U) used 92 vCPU-minutes.", "Of these, the runs added for the analysis of the band edges (methods run: r²SCAN+U) used 1.7 vCPU-hours.", "A calculation may also rest on runs that weren't added for it."]}}